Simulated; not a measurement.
{"formula": "GaGeI", "space_group": "Cmcm", "property": "band gap", "method": {"name": "HSE06, without phonons or spin–orbit coupling, but for the values that name the coupling", "program": "dft", "known_error": "In our tests on 31 oxides and halides of Zn, Cd, Ga, In, Ge, Sn or Sb, HSE06's gap was nearly always narrower than the measured one, by 0.55 eV on average."}, "notes": ["HSE06's band edges were sought on its k-mesh, at points where the ground state's bands lie at or near their edges, and where its own levels pointed to a narrower gap. So a place that symmetry doesn't fix is usually taken from those bands, and is only rough.", "The change that spin–orbit coupling makes to the gap is from HSE06 made self-consistent with it.", "Coordinates of k are in the reciprocal axes of the conventional cell."], "values": {"band_gap_eV": 0.89, "gap_type": "indirect, but nearly direct", "valence_top_at": "zone-boundary point k = (0, 1, 0)", "conduction_bottom_at": "near k = (0, 1, 0.47)", "least_direct_gap_eV": 0.92, "least_direct_gap_at": "zone-boundary point k = (0, 1, 0)", "band_gap_with_spin_orbit_eV": 0.86, "least_direct_gap_with_spin_orbit_eV": 0.88}, "structure": {"cell": {"a": 4.257, "b": 21.024, "c": 4.009}, "sites": [["Ga", "4c", 0, 0.0907, 0.25], ["Ge", "4c", 0, 0.5343, 0.25], ["I", "4c", 0, 0.8218, 0.25]], "relaxed_in": "r²SCAN+rVV10", "starting_structure": "a calculated one from the Open Quantum Materials Database"}, "ground_state": {"method": "r²SCAN+rVV10", "program": "dft", "energy_above_hull_meV_per_atom": 0, "band_gap_eV": 0.5, "band_gap_with_spin_orbit_eV": 0.47, "magnetic_order": "none"}, "run_times": {"this_property": ["HSE06 single point with band energies, 2 runs (6 atoms): 5 s (20 k-points, bands at 2 k-points) and 15 s (100 k-points, bands at 4 k-points) on 16 vCPUs (AMD EPYC).", "HSE06+SOC single point with band energies (6 atoms, 20 k-points, bands at 2 k-points): 22 s on 16 vCPUs (AMD EPYC).", "Together these used 11 vCPU-minutes."]}}